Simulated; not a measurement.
{"formula": "Hf2TiNi4As4", "space_group": "Pm", "property": "electric field gradients and quadrupole couplings", "method": {"name": "r²SCAN", "program": "our DFT code", "known_error": "In our tests on 74 crystals, 83 quadrupole couplings of various elements lay typically 10% from the measured ones, and within 25% four times in five, though small ones can be far off."}, "notes": ["The gradients are for atoms at rest. Vzz is the tensor's principal value of largest size. A coupling is the size of eQVzz/h, for the isotope's tabulated quadrupole moment Q (Stone, IAEA, INDC(NDS)-0833, 2021). A site's number counts its element's sites in the structure's order.", "Spin–orbit coupling is left out, which can move the gradients at and beside Hf. In our tests it moved some heavy elements' by next to nothing, and Bi's in Bi₂Se₃ by over half.", "The gradient at Ni1, Ni2, Ni3 and Ni4 is less sure than the known error says. In our repeats of gradients over 0.3 × 10²¹ V/m² that passed our other checks, our DFT code's and VASP's sizes differed by over a quarter at 17 of 48 sites of Ni and 12 of 44 of Ir, against 4% of all others."], "caution": "Some of these results are doubtful; see the notes after them.", "values": {"sites": {"Hf1": {"Vzz_1e21_V_per_m2": -9.4, "asymmetry": 0.35, "isotope": "177Hf", "quadrupole_coupling_size_MHz": 766, "highest_NQR_line_MHz": 162}, "Hf2": {"Vzz_1e21_V_per_m2": -8.84, "asymmetry": 0.15, "isotope": "177Hf", "quadrupole_coupling_size_MHz": 721, "highest_NQR_line_MHz": 154}, "Ti": {"Vzz_1e21_V_per_m2": -3.44, "asymmetry": 0.93, "isotope": "49Ti", "quadrupole_coupling_size_MHz": 20.6, "highest_NQR_line_MHz": 3.99}, "Ni1": {"Vzz_1e21_V_per_m2": -2.15, "asymmetry": 0.29, "isotope": "61Ni", "quadrupole_coupling_size_MHz": 8.43, "highest_NQR_line_MHz": 4.27}, "Ni2": {"Vzz_1e21_V_per_m2": -1.11, "asymmetry": 0.53, "isotope": "61Ni", "quadrupole_coupling_size_MHz": 4.34, "highest_NQR_line_MHz": 2.27}, "Ni3": {"Vzz_1e21_V_per_m2": 1.33, "asymmetry": 0.43, "isotope": "61Ni", "quadrupole_coupling_size_MHz": 5.23, "highest_NQR_line_MHz": 2.69}, "Ni4": {"Vzz_1e21_V_per_m2": 3.92, "asymmetry": 0.21, "isotope": "61Ni", "quadrupole_coupling_size_MHz": 15.4, "highest_NQR_line_MHz": 7.73}, "As1": {"Vzz_1e21_V_per_m2": 0.63, "asymmetry": 0.53, "Vzz_axis": "at 82° to its shortest bond (to Ni)", "isotope": "75As", "quadrupole_coupling_size_MHz": 4.72, "highest_NQR_line_MHz": 2.47}, "As2": {"Vzz_1e21_V_per_m2": -14.3, "asymmetry": 0.47, "Vzz_axis": "towards a neighbouring Hf", "isotope": "75As", "quadrupole_coupling_size_MHz": 107, "highest_NQR_line_MHz": 55.7}, "As3": {"Vzz_1e21_V_per_m2": 11.5, "asymmetry": 0.06, "Vzz_axis": "towards a neighbouring Ni", "isotope": "75As", "quadrupole_coupling_size_MHz": 86.6, "highest_NQR_line_MHz": 43.3}, "As4": {"Vzz_1e21_V_per_m2": 5.35, "asymmetry": 0.53, "Vzz_axis": "towards a neighbouring Ni", "isotope": "75As", "quadrupole_coupling_size_MHz": 40.2, "highest_NQR_line_MHz": 21.0}}}, "structure": {"cell": {"a": 6.363, "b": 3.74, "c": 7.114, "beta": 90.27}, "sites": [["Hf", "1a", 0, 0, 0], ["Hf", "1a", 0.4941, 0, 0.142], ["Ti", "1b", 0.5482, 0.5, 0.5146], ["Ni", "1a", 0.4092, 0, 0.7629], ["Ni", "1a", 0.8908, 0, 0.3816], ["Ni", "1b", 0.1769, 0.5, 0.2656], ["Ni", "1b", 0.6611, 0.5, 0.8844], ["As", "1a", 0.2598, 0, 0.4606], ["As", "1a", 0.782, 0, 0.6922], ["As", "1b", 0.2811, 0.5, 0.9246], ["As", "1b", 0.7904, 0.5, 0.2089]], "relaxed_in": "r²SCAN", "starting_structure": "a calculated one from the Open Quantum Materials Database"}, "ground_state": {"method": "r²SCAN", "program": "our DFT code", "energy_above_hull_meV_per_atom": 24, "magnetic_order": "none"}, "notes_on_the_results": {"notes": ["By Löwdin's projections, As2's p orbital along the axis of Vzz holds 1.39 electrons, and the two across it 1.26 each on average; As3's p orbital along the axis of Vzz holds 1.23 electrons, and the two across it 1.32 each on average; As4's p orbital along the axis of Vzz holds 1.30 electrons, and the two across it 1.32 each on average. These counts move charge from anions to cations, so they compare only between sites with like neighbours, and to about 0.03 electron. In our tests an imbalance of under 0.2 electron followed the gradient poorly.", "At Hf1, Hf2, Ti, Ni1, Ni2, Ni3 and Ni4, a coarser mesh of k-points may change the gradient by up to a quarter, or by 0.04 × 10²¹ V/m² where it is small.", "Where the asymmetry is near 1, Vzz's sign and axis say little.", "The remaining notes are on the crystal's structure and ground state.", "The crystal lies 24 meV per atom above another structure of this formula, one from OQMD in space group Pm too but with its atoms arranged differently."]}, "run_times": {"this_property": ["Our DFT code, r²SCAN single point with electric field gradients, 2 runs (11 atoms): 30 s (512 k-points) and 65 s (1,080 k-points) on 16 vCPUs (AMD EPYC).", "Our DFT code, r²SCAN single point (11 atoms, 512 k-points): 45 s on 16 vCPUs (AMD EPYC).", "Together these used 37 vCPU-minutes."]}}